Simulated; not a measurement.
{"property": "capture of carriers at a defect's level", "host": "4H-SiC", "formula": "SiC", "space_group": "P6_3mc", "defect": "Cl on a site of C next to P on a site of C", "symbol": "Cl_C–P_C", "level": "(0/-1)", "lies_on": "the hexagonal site of C and the quasi-cubic site of C", "series": ["Capture at the levels of Cl_C–P_C in 4H-SiC", "Capture at the (0/-1) level of Cl_C in 4H-SiC, alone and with a neighbouring defect", "Capture at the (0/-1) level of P_C in 4H-SiC, alone and with a neighbouring defect"], "method": "Every value is calculated by DFT, and not measured, in our plane-wave PAW DFT code. Each is under its method's name: the screened hybrid HSE06; DD-r²SCAN, which is r²SCAN with a share of 1/ε∞ = 0.151 of unscreened exact exchange; the middle-range hybrid HISS; or plain r²SCAN, whose gap is too narrow. The cell has 160 sites, on r²SCAN's lattice, with a shifted 2×2×2 k-mesh and smooth cutoffs centred on 390 eV (HSE06, DD-r²SCAN, HISS and r²SCAN). Each charge's start came from a search of many sites, shapes and spins in r²SCAN and HSE06, on an earlier build. HSE06 relaxed those starts. To find two states that a downhill path joins, one charge's structure is then given the other charge and relaxed. Each method relaxed both states at those spins, and followed each along the line through the minima, with closed shells kept unpolarised. Lower electronic states were searched for at both minima's structures, and not at the other points. The points take a looser SCF tolerance than the default, which moved a test's energy by under 0.2 meV. Where the carrier leaves its orbital on the defect, the difference of the two curves is extended as a straight line. Levels have Kumagai and Oba's correction (Phys. Rev. B 89, 195205), and count from that method's own band edges. The ions beyond the cell are added, as a second vibration that a point charge displaces, to the relaxation energies, Huang–Rhys factors, light, barriers and cross-sections. Cross-sections follow Alkauskas, Yan and Van de Walle (Phys. Rev. B 90, 075202), on each method's anharmonic curves. All take HSE06's electron–phonon coupling with the bands within 26 meV of the edge, uncorrected for the cell's charge, and a point charge's Sommerfeld factor at HSE06's harmonic mean mass. That analysis is by our own code. There is no spin–orbit coupling, dispersion term, vibrational entropy or narrowing of the gap by vibrations.", "lab_check": {"result": "This kind missed most of the marks that were set before it was compared with measurements. Only its levels passed. The figures are HSE06's, mostly for Si, Ge and GaN, and no gate oxide or silicon nitride was checked.", "levels": "Passed in HSE06 and DD-r²SCAN, and missed in the other two. 55 of 57 were found, and missed by 0.13 eV on average (10% of the gap), and by up to 0.67. DD-r²SCAN's missed by 0.13, HISS's by 0.18 and r²SCAN's by 0.28. Differences within a host missed by 0.14 eV, which is 90% of their mean size, though those over 0.2 eV had the right sign in 93% of pairs. The only three in oxides (Ga₂O₃ and ZnO) were all about 0.4 eV too shallow (34 to 71% of their depth). HSE06's gaps of GaN and AlN are 8% too narrow, and the other hybrids' 5 to 16% too wide. Oxides' gaps may be further off.", "relaxation_energies": "Missed. 20 were too large by 0.17 eV on average (53% of the measured mean), as an offset and not a factor, and the other hybrids' were larger still. In GaN about 0.07 eV of that comes from how the measured ones are defined. Changes within a host were good to 28%, and those over 0.1 eV had the right sign in 96% of pairs. Ten phonon energies were 37% too low, largely as they leave out the ions beyond the cell.", "light": "Missed. All 16 energies were too low, by 0.45 eV on average (17%; DD-r²SCAN's missed by 12% and HISS's by 11%) and by up to 1.3 in ZnO, though changes over 0.2 eV within a host all had the right sign. Ten widths in GaN were within 11% on average, but their order was unreliable.", "cross_sections": "Missed badly. 30 of 44 got a value. The 16 that release under three times their relaxation energy were off by a median factor of 10, and by up to 10⁵. The other 14 were off by a median factor of about 6,000, and by up to 10¹⁰ or more, nearly all too low, as were all 7 at attractive centres.", "barriers": "Missed. The cross-sections' own had a value for only 11, which missed by 0.02 eV on average, or as much as their size. Of the 16 classical barriers on the curves, 8 were under 0.1 eV, and the rest were 0.12 to 2.3 eV. So a high barrier or a small cross-section here doesn't show that the real capture is slow."}, "known_error": "A random sample, of 69 levels of 25 defects, was repeated in HSE06 in a cell about twice as large, at one k-point. In gaps over 2 eV the levels moved by 0.3% of the gap on average, the relaxation energies by 1.5% of their mean and the barriers by 5% of theirs. In narrower gaps those were 1.3%, 7% and 27%, the last mostly in a few cases. Cross-sections typically moved under twofold, but at worst by over 10⁵ (in Ge). By the later, fuller set of those repeats, about one in nine distances between the minima, and one in seven Huang–Rhys factors, moved by 10% or more. Searching 26 crossings in all coordinates changed their barriers by about 20% of their mean, and lowered 5 by over 0.1 eV. In a small cell, VASP's HSE06 repeated 172 sums of the two relaxation energies to 0.3% of their mean in the wider gaps, and to 0.5% in the narrower. In one more it ended in another electronic state, and was 55% higher. A barrier that rests on an extended curve is rough. Searching 61 defects again, with three times the random moves, found a lower state at 7 of their 183 stable charges (4%).", "definitions": "Q is the mass-weighted distance along the straight line from the higher charge's minimum (x = 0) to the lower's (x = 1). A charge's relaxation energy is its energy at the other's structure above its own minimum. Its phonon energy is from the cell's curvature along Q about that minimum, and its Huang–Rhys factor counts the phonons in its relaxation. A barrier on the curves is the least classical energy at which the two states meet, with the carrier at its band's edge. Tunnelling or a crossing off the line can make a real activation energy far lower, and a repulsive centre's field adds to it. Marcus's is (released − λ)²/4λ, for the mean relaxation energy λ, where the two are within twofold. A capture is inverted if it releases more than the final charge's relaxation energy. Light's energies are vertical ones, between the level and that band's edge. They're given where they lie in the gap and both charges keep the carrier on the defect, and don't show that it glows. A width is at half height, for a Gaussian. It takes one vibration along the line for all those in the cell, and so is narrower than they would give wherever soft and stiff ones both take part. A cross-section is for direct capture by many phonons alone, into one final structure, and is the coefficient over √(3kT/m), with the density-of-states mass. It leaves out capture through excited or hydrogen-like states, other vibrations, Auger capture and light, so a real one can be far larger. The carrier is taken to be in its band, though many oxides trap holes by themselves. A host's atom between the sites, with an empty site beside it, has sometimes just swung aside by about 1 Å, with its bonds whole. A small v is a vacancy.", "notes_with_values_in_HSE06_unless_they_name_another_method": ["Some of these results are doubtful; see the notes after them."], "band_gap_eV": {"HSE06": 3.14, "DD-r²SCAN": 3.5, "HISS": 3.68, "r²SCAN": 2.61}, "level_above_valence_band_eV": {"HSE06": 3.1, "DD-r²SCAN": 3.18, "HISS": 3.48, "r²SCAN": 2.61}, "distance_between_the_minima_u½Å": {"HSE06": 1.39, "DD-r²SCAN": 1.45, "HISS": 1.48, "r²SCAN": 1.38}, "longest_move_of_an_atom_Å": {"HSE06": 0.24, "DD-r²SCAN": 0.25, "HISS": 0.25, "r²SCAN": 0.23}, "part_of_each_relaxation_energy_from_ions_beyond_the_cell_eV": 0.09, "states": [{"charge": 0, "net_spin_μB": 0, "structure_in_HSE06": "One Cl lies on a 4-fold site of C, with 4 Si at 2.18 to 2.70 Å. One P lies on a 4-fold site of C, with 4 Si at 2.10 to 2.16 Å. Those two atoms are 3.12 Å apart. Of the host's other atoms, these have drawn together: Si–Si from 3.08 to 2.50 Å, Si–Si from 3.08 to 2.47 Å, Si–Si from 3.08 to 2.51 Å, Si–Si from 3.08 to 2.42 Å and Si–Si from 3.08 to 2.43 Å.", "relaxation_energy_eV": {"HSE06": 0.63, "DD-r²SCAN": 0.71, "HISS": 0.78, "r²SCAN": 0.57}, "phonon_energy_meV": {"HSE06": 53, "DD-r²SCAN": 55, "HISS": 56, "r²SCAN": 52}, "Huang_Rhys_factor": {"HSE06": 11.0, "DD-r²SCAN": 12.0, "HISS": 13.0, "r²SCAN": 9.9}}, {"charge": -1, "net_spin_μB": 1, "structure_in_HSE06": "One Cl lies on a 4-fold site of C, with 4 Si at 2.12 to 2.68 Å. One P lies on a 4-fold site of C, with 4 Si at 2.10 to 2.15 Å. Those two atoms are 3.13 Å apart. Of the host's other atoms, these have drawn together: Si–Si from 3.08 to 2.51 Å, Si–Si from 3.08 to 2.47 Å, Si–Si from 3.08 to 2.50 Å, Si–Si from 3.08 to 2.43 Å and Si–Si from 3.08 to 2.44 Å.", "relaxation_is_a_rough_one_from_an_extended_curve_in": "HSE06, HISS and r²SCAN", "relaxation_energy_eV": {"HSE06": 0.42, "DD-r²SCAN": 0.51, "HISS": 0.57, "r²SCAN": 0.43}, "phonon_energy_meV": {"HSE06": 45, "DD-r²SCAN": 48, "HISS": 49, "r²SCAN": 45}, "Huang_Rhys_factor": {"HSE06": 8.0, "DD-r²SCAN": 9.4, "HISS": 10.0, "r²SCAN": 8.3}}], "electron_capture": {"reaction": "Cl_C–P_C(0) + e⁻ → Cl_C–P_C(-1)", "centre": "neutral", "energy_released_eV": {"HSE06": 0.04, "DD-r²SCAN": 0.32, "HISS": 0.2, "r²SCAN": -0.01}, "barrier_rests_on_an_extended_curve_in": "DD-r²SCAN", "barrier_on_the_curves_eV": {"DD-r²SCAN": 0.03, "HISS": 0.08}, "Marcus's_barrier_eV": {"HSE06": 0.11, "DD-r²SCAN": 0.03, "HISS": 0.08, "r²SCAN": 0.13}, "absorbed_light_that_frees_the_carrier_eV": {"HSE06": 0.66, "DD-r²SCAN": 1.03, "HISS": 0.98, "r²SCAN": 0.56}, "direct_multiphonon_cross_section_at_300_K_cm²": {"HSE06": 8.7e-17, "DD-r²SCAN": 3.1e-15, "HISS": 5.2e-16, "r²SCAN": 3e-17}, "its_range_among_the_hybrids_in_decades": 1.6, "in_HSE06": {"coupling_eV_per_u½Å": 0.051, "coupling_taken_at": "Cl_C–P_C(-1)", "Sommerfeld_factor_at_300_K": 1.0, "coefficient_at_300_K_cm³_per_s": 1.7e-09, "cross_section_cm²": {"150 K": 2.3e-17, "450 K": 1.8e-16}, "its_activation_energy_near_300_K_eV": 0.05}}, "hole_capture": {"reaction": "Cl_C–P_C(-1) + h⁺ → Cl_C–P_C(0)", "centre": "attractive", "energy_released_eV": {"HSE06": 3.1, "DD-r²SCAN": 3.18, "HISS": 3.48, "r²SCAN": 2.61}, "barrier_rests_on_an_extended_curve_in": "HSE06 and r²SCAN", "barrier_on_the_curves_eV": {"HSE06": "over 2.5", "DD-r²SCAN": "not found, as the level stops moving", "HISS": "not found, as the level stops moving", "r²SCAN": "over 2.5"}, "Marcus's_barrier_eV": {"HSE06": "over 2.5", "DD-r²SCAN": "over 2.5", "HISS": "over 2.5", "r²SCAN": 2.24}, "emitted_light_eV": {"HSE06": 2.48, "DD-r²SCAN": 2.47, "HISS": 2.7, "r²SCAN": 2.04}, "its_width_at_0_K_eV": {"HSE06": 0.42, "DD-r²SCAN": 0.44, "HISS": 0.47, "r²SCAN": 0.38}, "doubts_on_the_cross_section": "In HSE06 the capture releases over three times its relaxation energy, where one vibration gives far too little, and other routes usually take over. The coupling along the line is very weak, as it is where symmetry forbids it, so other vibrations, or a band just past the edge, may carry the capture. An attractive centre often captures much faster through its hydrogen-like states.", "direct_multiphonon_cross_section_at_300_K_cm²": {"HSE06": "under 1e-24", "r²SCAN": "under 1e-24"}, "in_HSE06": {"coupling_eV_per_u½Å": 0.0036, "coupling_taken_at": "Cl_C–P_C(-1)", "Sommerfeld_factor_at_300_K": 13.0}}, "agreement_between_methods": {"the_level_lies": {"in the gap's upper half": "HSE06, DD-r²SCAN and HISS", "outside the gap": "r²SCAN"}, "the_lower_barrier_on_the_curves_is": {"the electron's": "HSE06 and r²SCAN"}, "the_electron's_capture_is": {"not inverted": "HSE06, DD-r²SCAN, HISS and r²SCAN"}, "the_hole's_capture_is": {"inverted": "HSE06, DD-r²SCAN, HISS and r²SCAN"}, "range_of_λ_among_the_hybrids_as_percent_of_its_mean": 26}, "atoms_in_HSE06": {"orbital_that_takes_the_carrier": "By Löwdin's projections at x = 0.5 and one k-point, which can make like atoms differ, it has 25% on Si5 (mostly p), and 23% on the half of the atoms that is furthest from the defect.", "bonds_and_near_distances_that_change_most_Å_from_0_to_-1": ["Si5–Cl1 2.176 → 2.404", "Si6–Cl1 2.176 → 2.122", "C2–Si8 1.878 → 1.906", "Si10–C4 1.862 → 1.889", "Si9–C3 1.869 → 1.896", "C1–Si7 1.895 → 1.870"], "columns": "atom | place at x = 0, in Å from the defect's middle | move to x = 1, in Å | moments at x = 0 and 1, in μB | Bader charges likewise", "nearest_atoms": ["Cl1 | 0.81 0.46 1.25 | 0.01 0.01 0.01 | 0.00 0.02 | -0.88 -0.86", "P1 | -0.81 -0.46 -1.25 | 0.00 0.00 0.00 | 0.00 0.00 | -2.20 -2.21", "Si1 | 1.01 0.58 -1.44 | 0.00 0.00 0.03 | 0.00 0.00 | 1.89 1.91", "Si2 | -2.52 0.59 -0.57 | 0.00 0.00 0.00 | 0.00 0.00 | 2.82 2.81", "Si3 | -0.75 -2.48 -0.57 | 0.00 0.00 0.00 | 0.00 0.00 | 2.82 2.82", "Si4 | -0.71 -0.41 -3.40 | 0.00 0.00 0.00 | 0.00 0.00 | 2.79 2.79", "Si5 | 0.81 2.52 1.96 | 0.00 0.22 0.08 | 0.00 0.23 | 2.86 2.47", "Si6 | 2.59 -0.56 1.96 | -0.04 0.02 -0.02 | 0.00 0.01 | 2.86 2.87", "C1 | 0.80 2.26 3.77 | 0.00 -0.02 0.04 | 0.00 0.04 | -2.88 -2.93", "Si7 | 2.35 1.35 4.38 | -0.01 -0.01 0.00 | 0.00 0.02 | 2.86 2.86", "Si8 | 0.80 4.05 4.40 | 0.00 -0.01 -0.04 | 0.00 0.07 | 2.85 2.83", "Si9 | -0.75 4.93 1.86 | 0.03 -0.02 0.01 | 0.00 0.07 | 2.86 2.84", "Si10 | 2.35 4.94 1.85 | -0.03 -0.02 0.01 | 0.00 0.07 | 2.87 2.84", "C2 | 0.80 4.02 6.28 | 0.00 0.00 -0.01 | 0.00 0.01 | -2.86 -2.86", "C3 | -2.28 5.79 1.21 | 0.01 0.00 0.00 | 0.00 0.01 | -2.86 -2.86", "C4 | 3.87 5.80 1.22 | -0.01 0.00 0.01 | 0.00 0.01 | -2.87 -2.87"]}, "curves_in_HSE06": {"columns": "x | Q in u½Å | the cell's energy in eV above its own minimum, of Cl_C–P_C(0) | of Cl_C–P_C(-1). Brackets mark a point that the curve leaves out, as one charge's electrons are changing their state there or before it, and a dash one that wasn't obtained.", "points": ["-1.70 | -2.35 | 2.645 | –", "-1.31 | -1.81 | 1.436 | (1.665)", "-0.90 | -1.25 | 0.630 | (0.916)", "-0.48 | -0.66 | 0.163 | (0.483)", "0.00 | 0.00 | 0.000 | (0.279)", "0.25 | 0.35 | 0.039 | 0.193", "0.50 | 0.69 | 0.149 | 0.099", "0.75 | 1.04 | 0.320 | 0.027", "1.00 | 1.39 | 0.537 | 0.000", "1.58 | 2.19 | (1.151) | 0.175", "2.06 | 2.86 | (1.690) | 0.575", "2.90 | 4.02 | – | 1.621", "3.32 | 4.60 | – | 2.678"]}, "host_crystal": {"primitive_cell_Å": ["3.0779 0.0000 0.0000", "-1.5390 2.6655 0.0000", "0.0000 0.0000 10.0772"], "supercell_matrix": [[0, 4, 0], [2, -1, -1], [-5, -2, 0]], "nearest_image_Å": 12.3, "means_over_directions_in_r²SCAN": {"optical_permittivity": 6.64, "static_permittivity": 10.0, "mean_longitudinal_optical_phonon_meV": 121}, "masses_of_one_band_and_valley_in_HSE06": {"electron": {"density_of_states": 0.35, "harmonic_mean": 0.34}, "hole": {"density_of_states": 1.6, "harmonic_mean": 0.68}}}, "notes_on_the_results": {"notes_with_values_in_HSE06_unless_they_name_another_method": ["At the other charge's structure Cl_C–P_C(0) has a lower electronic state than the one whose values are given: by 0.08 eV in DD-r²SCAN (net spin 0 μB).", "In DD-r²SCAN and HISS the level stops moving along the line before it reaches the valence band. An excited state, which an extended curve may follow, or other motions could still take it there, so this doesn't show that holes are captured slowly.", "In DD-r²SCAN the carrier changes its orbital on the defect between the minima. The curves keep to one orbital, so barriers beyond that change are less sure.", "In r²SCAN the level lies outside the gap, so one of the two charges would give up its carrier to a band.", "In r²SCAN part of the carrier's orbital lies far from the defect's middle, so its values may depend on the cell's size."]}, "run_times": ["HSE06 relaxation and search for lower electronic states in our DFT code, 3 runs (160 atoms): 25 to 26 s each on one H100.", "HSE06 in our DFT code: both charges' relaxations, the points of both curves, and the searches for lower electronic states (160 atoms): 196 s on one H100.", "HSE06 relaxation of the perfect supercell, and band edges in the primitive cell, in our DFT code (160 atoms): 12 s on one H200.", "HSE06 electron–phonon couplings with the band edges in our DFT code (160 atoms): 75 s on one H100.", "DD-r²SCAN in our DFT code: both charges' relaxations, the points of both curves, and the searches for lower electronic states (160 atoms): 225 s on one H100.", "DD-r²SCAN relaxation of the perfect supercell, and band edges in the primitive cell, in our DFT code (160 atoms): 15 s on one H100.", "HISS in our DFT code: both charges' relaxations, the points of both curves, and the searches for lower electronic states (160 atoms): 276 s on one H100.", "HISS relaxation of the perfect supercell, and band edges in the primitive cell, in our DFT code (160 atoms): 33 s on one H200.", "r²SCAN in our DFT code: both charges' relaxations, the points of both curves, and the searches for lower electronic states (160 atoms): 1,114 s on 32 vCPUs (AMD EPYC 9755).", "r²SCAN relaxation of the perfect supercell, and band edges in the primitive cell, in our DFT code (160 atoms): 17 s on 32 vCPUs (AMD EPYC)."]}